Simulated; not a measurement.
{"formula": "LiBr", "space_group": "Fm-3m", "property": "a first look at the phonon spectrum and its stability", "method": {"name": "harmonic phonons in a learned potential, starting from the crystal as relaxed in r²SCAN", "program": "the learned potential PET-OMat", "settings": {"potential": "PET-OMat"}, "run_in": "PET-OMat", "by_quantity": ["standard entropy: PET-OMat, harmonic, on a structure that the potential relaxed and DFT didn't, at 298 K", "heat capacity: PET-OMat, harmonic, at constant volume, on a structure that the potential relaxed and DFT didn't, at 298 K", "highest phonon at Γ without LO–TO splitting: PET-OMat, harmonic, on a structure that the potential relaxed and DFT didn't"], "in_general": "The potential, and not DFT, relaxes the crystal. Force constants come from moving each atom in a supercell. A potential has no electric fields or spins, so the LO–TO splitting is missing. In PET-MAD, 14 of 217 non-magnetic crystals known at room temperature have imaginary modes, and nine in ten of the stable ones' entropies lie within 8% of measured ones (CRC Handbook; Robie and Hemingway, 1995). The potential gives the forces, and no DFT is run. Our own scripts relax the crystal, and find the force constants and frequencies at the calculated wavevectors. phonopy interpolates, and the scripts sum over its modes."}, "notes": ["Dispersion: every mode's frequency in cm⁻¹ along three lines from Γ, in the reciprocal axes of the conventional cell, up to the wave that doubles the primitive cell. A point with * is interpolated."], "values": {"has_no_imaginary_phonon_by_a_learned_potential": true, "lowest_optical_phonon_at_Γ_(negative_if_imaginary)_by_a_learned_potential_in_cm⁻¹": 144, "highest_phonon_at_Γ_without_the_LO_shift_by_a_learned_potential_in_cm⁻¹": 144, "lowest_phonon_among_the_waves_that_double_the_cell_(negative_if_imaginary)_by_a_learned_potential_in_cm⁻¹": 62, "most_imaginary_phonon_(negative_or_0_if_there_is_none)_by_a_learned_potential_in_cm⁻¹": 0, "top_of_the_phonon_spectrum_by_a_learned_potential_in_cm⁻¹": 349, "mean_phonon_frequency_by_a_learned_potential_in_cm⁻¹": 142, "ratio_of_the_lowest_phonon_gap's_upper_edge_to_its_lower_(1_if_there_is_no_gap)_by_a_learned_potential": 1.15, "zero-point_energy_by_a_learned_potential_in_meV_per_atom": 26.4, "vibrational_entropy_at_298_K_by_a_learned_potential_in_J/(K·mol_of_atoms)": 38.2, "harmonic_heat_capacity_at_298_K_by_a_learned_potential_in_J/(K·mol_of_atoms)": 23.8}, "structure": {"cell": {"a": 5.481}, "sites": [["Li", "4a", 0, 0, 0], ["Br", "4b", 0.5, 0.5, 0.5]], "relaxed_in": "r²SCAN", "starting_structure": "a measured one from the Crystallography Open Database"}, "notes_on_the_results": {"notes": ["Harmonic phonons in the learned potential PET-OMat, which learned PBE, from moving each atom in a supercell at least 19 Å across. The potential itself relaxed the crystal, to 20.88 Å³ per atom, and every value here is for that structure, which DFT didn't relax. The potential has no electric fields, so a polar insulator's LO–TO splitting is missing, and the top of its spectrum may be too low.", "Stability: no mode is imaginary at the wavevectors that were calculated, and the interpolation finds none between them, though it can miss a weak instability to a uniform strain.", "At Γ the optical modes are at 144 (×3) cm⁻¹. The whole spectrum's top is 349 cm⁻¹.", "On the zone's boundary, where a wave doubles the cell, the lowest mode at each point is 62 cm⁻¹ at L and 79 cm⁻¹ at X. The softest has 100% of its kinetic energy on Br, and moves the atoms mostly across the wavevector. Br moves furthest.", "Branches, with each element's share of their kinetic energy: 3 from 0 to 125 cm⁻¹ (98% Br); 3 from 144 to 349 cm⁻¹ (98% Li). The gap between them is 19 cm⁻¹ wide, and the frequency of its upper edge is 1.15 times that of its lower edge.", "The mean frequency is 142 cm⁻¹. By element it is 198 for Li and 86 for Br. At 298 K the root-mean-square displacement along one axis is 0.192 Å for Li and 0.131 Å for Br.", "The zero-point energy is 26.4 meV per atom, and the vibrational free energy, with it, is −37 meV per atom at 298 K, −186 at 600 K and −444 at 1000 K. At 298 K the entropy is 38.2 and the heat capacity at constant volume 23.8 J/(K·mol of atoms), which is 95% of 3R. These leave out anharmonicity, thermal expansion and any part of the electrons or spins.", "Along (ζ, 0, 0), ζ = 0: 0 (×3), 144 (×3); ζ = 1/4*: 38 (×2), 49, 158 (×2), 260; ζ = 1/2: 60 (×2), 92, 153 (×2), 261; ζ = 3/4*: 74 (×2), 115, 152 (×2), 200; ζ = 1: 79 (×2), 117, 156 (×2), 176.", "Along (ζ, ζ, 0), ζ = 0: as above; ζ = 1/4: 37, 49, 74, 151, 155, 321; ζ = 1/2: 62, 87, 110, 165, 169, 292; ζ = 3/4: 77, 101, 109, 163, 173, 219; ζ = 1: 79 (×2), 117, 156 (×2), 176.", "Along (ζ, ζ, ζ), ζ = 0: as above; ζ = 1/8*: 28 (×2), 50, 153 (×2), 260; ζ = 1/4*: 48 (×2), 89, 164 (×2), 337; ζ = 3/8*: 59 (×2), 117, 170 (×2), 342; ζ = 1/2: 62 (×2), 125, 173 (×2), 349."]}, "run_times": {"this_calculation": ["The learned potential PET-OMat, relaxation, and finite-displacement phonons in a supercell (256 atoms, 12 displacements): 20 s on 4 vCPUs (AMD EPYC).", "phonopy, phonon spectrum and thermal properties from given force constants (2 atoms): 1 s on 4 vCPUs (AMD EPYC).", "phonopy, phonon dispersion from given force constants (2 atoms): 2 s on 4 vCPUs (AMD EPYC).", "Together these used 92 vCPU-seconds."]}}